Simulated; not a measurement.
{"material": "amorphous Al₀.₉Ti₀.₁O₀.₉₄N₀.₄ on GaSb", "family": "amorphous insulators on silicon, germanium and other cubic channels", "design": {"channel": "GaSb", "host": "Al", "guest": "Ti", "share": 0.1, "nitrogen": 0.3}, "what": "one cell of amorphous Al₀.₉Ti₀.₁O₀.₉₄N₀.₄", "formula": "Al47Ti5N21O49", "method": "Quenched from the melt with the learned potential PET-MAD, which also gave the vibrations, and relaxed with its cell in r²SCAN (our DFT code). The gap with vibrations is from one snapshot, so its difference from the gap at rest is noisy. A gap is at Γ. It passes over one filled level for every 20 anions, and up to as many empty ones that are spread over fewer than ten atoms. Our DFT code is version 0.2.0, and VASP is version 6.6.1, in our patched build r10. PET-MAD gives forces in two ways, as the gradient of its energy and by a quicker direct prediction, which needn't agree with it. This cell was quenched with the gradient, and the glasses in the method's own check against measurements with the direct forces. The optical permittivity is from r²SCAN in VASP.", "check_against_measurements": {"summary": "This method failed its check, against internal photoemission from one group on 12 channels and photoemission from seven groups on silicon. Between channels, a change in the insulator's conduction edge over the channel's valence edge was 0.68 eV off (root mean square), where 0.5 was allowed and predicting no change gives 0.70. A change of insulator was 0.69 eV off for electrons, against 0.64, and 0.87 for holes, against 0.92. Without silica, both were about twice as far off as predicting no change. Against internal photoemission, the conduction edges of insulators other than silica lay 0.5 eV too low on silicon, on average, and 0.5 eV too high on germanium. Barriers for holes were 0.7 eV too high on average, and Al₂O₃'s and HfO₂'s on silicon 0.9 to 2.3 eV too high. Nine of the alloy channels weren't compared, SiGe among them. The channel's gap, which the barrier for electrons subtracts, is unchecked, as are the density, the permittivity and the bonds.", "properties": {}}, "caveats": ["By our own rule, a cell is partly crystallised if its cations' strongest Bragg peak is over half a perfect crystal's. Glassy ones have 0.15 to 0.4 of it, and some lie between.", "The hybrid's gaps of these glasses can miss those of real films by about 2 eV either way. Silica's is 9.9 eV against a measured 8.9 (Afanas'ev and Stesmans, 2000)."], "quench_ps": 14.1, "partly_crystallised": false, "density_g_cm3": 3.186, "optical_permittivity_zz": 3.597, "gap_ev": {"r2scan": 3.235, "hse06": 4.398, "dielectric_dependent_pbe0": 5.436, "dielectric_dependent_pbe0_with_vibrations": 5.385}, "cations": {"Al": {"anions_around": 4.319, "median_bond_angstrom": 1.84}, "Ti": {"anions_around": 6.2, "median_bond_angstrom": 2.014}}, "largest_force_left_ev_angstrom": 0.021, "structure_from_learned_potential": {"lattice_angstrom": [[11.067, 0.0, 0.0], [0.0, 11.067, 0.0], [0.0, 0.0, 11.067]], "sites_fractional": [["O", 0.2113, 0.2835, 0.5904], ["Ti", 0.1943, 0.3246, 0.4151], ["O", 0.7211, 0.4444, 0.3825], ["Al", 0.2183, 0.3797, 0.7167], ["Al", 0.1801, 0.7322, 0.2258], ["Al", 0.322, 0.8416, 0.4167], ["Al", 0.5907, 0.221, 0.8727], ["O", 0.8871, 0.5437, 0.4846], ["N", 0.4894, 0.4992, 0.3605], ["O", 0.9597, 0.116, 0.8638], ["Al", 0.0679, 0.7183, 0.9746], ["Al", 0.4227, 0.0977, 0.0948], ["Al", 0.325, 0.8751, 0.6781], ["Al", 0.1725, 0.1776, 0.2168], ["O", 0.8277, 0.9694, 0.0157], ["O", 0.5644, 0.3047, 0.2458], ["Al", 0.3496, 0.0713, 0.8666], ["O", 0.1412, 0.334, 0.2393], ["Al", 0.1989, 0.1236, 0.6371], ["O", 0.1468, 0.8882, 0.201], ["O", 0.1685, 0.8769, 0.4324], ["Al", 0.0263, 0.4869, 0.8775], ["Al", 0.9444, 0.953, 0.5747], ["Ti", 0.6872, 0.2317, 0.6127], ["Al", 0.8059, 0.8354, 0.3409], ["Al", 0.8605, 0.1356, 0.0101], ["Al", 0.5168, 0.4006, 0.7172], ["Al", 0.6683, 0.9814, 0.0304], ["O", 0.2266, 0.5153, 0.4403], ["O", 0.9789, 0.3149, 0.4304], ["O", 0.1268, 0.1095, 0.0786], ["O", 0.0565, 0.4839, 0.0405], ["Al", 0.6753, 0.2212, 0.1633], ["O", 0.6002, 0.8928, 0.9104], ["O", 0.9662, 0.2635, 0.0219], ["N", 0.6509, 0.0302, 0.6188], ["O", 0.2335, 0.3134, 0.0077], ["Al", 0.9714, 0.2213, 0.7338], ["O", 0.197, 0.6976, 0.0701], ["N", 0.4229, 0.953, 0.3439], ["N", 0.0653, 0.8922, 0.9652], ["O", 0.5986, 0.5716, 0.167], ["Al", 0.1873, 0.9603, 0.0629], ["Al", 0.8976, 0.3987, 0.0682], ["Al", 0.7809, 0.412, 0.787], ["Al", 0.3372, 0.555, 0.3325], ["N", 0.5006, 0.5696, 0.7157], ["Al", 0.4332, 0.8541, 0.9221], ["O", 0.6536, 0.6193, 0.9446], ["O", 0.8159, 0.1575, 0.1643], ["N", 0.0441, 0.6847, 0.3068], ["O", 0.9142, 0.9004, 0.239], ["O", 0.5384, 0.2079, 0.7202], ["O", 0.615, 0.7716, 0.6997], ["Al", 0.3701, 0.3633, 0.9414], ["O", 0.7012, 0.134, 0.9409], ["Al", 0.4825, 0.4405, 0.1961], ["Al", 0.3566, 0.6041, 0.7874], ["Al", 0.6379, 0.4582, 0.9948], ["O", 0.9357, 0.7176, 0.0739], ["N", 0.6083, 0.3849, 0.5756], ["O", 0.3271, 0.5281, 0.9239], ["N", 0.0563, 0.6413, 0.8353], ["O", 0.6335, 0.8434, 0.1421], ["O", 0.6368, 0.6429, 0.4879], ["Al", 0.235, 0.6246, 0.5564], ["O", 0.4412, 0.19, 0.9455], ["O", 0.7763, 0.6848, 0.286], ["N", 0.8256, 0.2836, 0.6929], ["N", 0.3455, 0.9735, 0.0059], ["O", 0.7029, 0.2081, 0.4452], ["O", 0.9027, 0.4755, 0.2175], ["Al", 0.0417, 0.8657, 0.3393], ["O", 0.3556, 0.7611, 0.814], ["N", 0.9173, 0.8275, 0.466], ["N", 0.3196, 0.5061, 0.1731], ["Al", 0.0573, 0.7517, 0.7185], ["Al", 0.9175, 0.6361, 0.2123], ["O", 0.3672, 0.3537, 0.7793], ["O", 0.7571, 0.5515, 0.7041], ["Al", 0.7184, 0.0491, 0.4654], ["O", 0.3283, 0.1446, 0.2106], ["O", 0.0874, 0.6778, 0.5803], ["N", 0.6278, 0.3813, 0.8475], ["O", 0.2505, 0.5359, 0.6866], ["Ti", 0.0649, 0.9831, 0.8162], ["Al", 0.5625, 0.9475, 0.2538], ["Al", 0.7282, 0.5161, 0.5441], ["O", 0.4922, 0.4029, 0.0393], ["Al", 0.5984, 0.7043, 0.0741], ["Al", 0.6406, 0.6327, 0.7828], ["Al", 0.5182, 0.6849, 0.5908], ["Al", 0.1075, 0.2216, 0.9401], ["N", 0.5779, 0.0739, 0.1422], ["N", 0.3203, 0.031, 0.5682], ["N", 0.4408, 0.9749, 0.7624], ["Al", 0.6053, 0.9245, 0.745], ["Al", 0.4789, 0.083, 0.6225], ["O", 0.4469, 0.7286, 0.0318], ["N", 0.3619, 0.7485, 0.5575], ["Al", 0.1832, 0.423, 0.1174], ["N", 0.08, 0.3419, 0.8036], ["N", 0.198, 0.1098, 0.8164], ["O", 0.3489, 0.3087, 0.3852], ["Ti", 0.5417, 0.3342, 0.4171], ["O", 0.6827, 0.9347, 0.3612], ["Al", 0.3338, 0.619, 0.0523], ["Al", 0.9796, 0.6725, 0.4642], ["O", 0.7334, 0.3636, 0.0816], ["O", 0.9504, 0.8783, 0.7178], ["Ti", 0.3497, 0.0983, 0.4003], ["Al", 0.6432, 0.5798, 0.3307], ["O", 0.8794, 0.0567, 0.4622], ["O", 0.3151, 0.7143, 0.3087], ["Al", 0.0025, 0.1618, 0.463], ["Al", 0.9353, 0.8807, 0.0823], ["Al", 0.8821, 0.4237, 0.3714], ["O", 0.8689, 0.4593, 0.9117], ["O", 0.4848, 0.1741, 0.4825], ["O", 0.1706, 0.8718, 0.7243], ["N", 0.0331, 0.1013, 0.6237], ["N", 0.1556, 0.1505, 0.3844]]}, "structure_after_r2scan": {"lattice_angstrom": [[11.033, -0.315, 0.092], [-0.315, 10.959, 0.106], [0.092, 0.106, 11.156]], "sites_fractional": [["O", 0.2113, 0.2812, 0.589], ["Ti", 0.1947, 0.3203, 0.4135], ["O", 0.7146, 0.449, 0.3791], ["Al", 0.2212, 0.3734, 0.7161], ["Al", 0.1842, 0.7319, 0.2241], ["Al", 0.3274, 0.8392, 0.4159], ["Al", 0.595, 0.223, 0.8734], ["O", 0.8857, 0.538, 0.484], ["N", 0.4877, 0.5018, 0.357], ["O", 0.9605, 0.1131, 0.8681], ["Al", 0.0652, 0.7136, 0.9777], ["Al", 0.4197, 0.0948, 0.0948], ["Al", 0.3234, 0.874, 0.6776], ["Al", 0.1689, 0.1686, 0.2189], ["O", 0.824, 0.9698, 0.0245], ["O", 0.5605, 0.3065, 0.2463], ["Al", 0.3487, 0.0722, 0.8651], ["O", 0.1401, 0.3246, 0.2396], ["Al", 0.1965, 0.1205, 0.639], ["O", 0.1563, 0.8885, 0.2018], ["O", 0.1778, 0.8771, 0.43], ["Al", 0.0331, 0.4816, 0.8783], ["Al", 0.9402, 0.946, 0.578], ["Ti", 0.6891, 0.2357, 0.6092], ["Al", 0.8117, 0.8398, 0.3447], ["Al", 0.858, 0.1366, 0.0155], ["Al", 0.5198, 0.401, 0.7178], ["Al", 0.6639, 0.9835, 0.0292], ["O", 0.2279, 0.5112, 0.4398], ["O", 0.9768, 0.3128, 0.432], ["O", 0.1194, 0.1042, 0.0806], ["O", 0.0595, 0.4823, 0.0409], ["Al", 0.6707, 0.2261, 0.1646], ["O", 0.5975, 0.897, 0.9081], ["O", 0.9665, 0.2642, 0.0238], ["N", 0.6457, 0.0377, 0.6151], ["O", 0.2313, 0.3097, 0.0084], ["Al", 0.9677, 0.2195, 0.7363], ["O", 0.1969, 0.6981, 0.0696], ["N", 0.4304, 0.9607, 0.3503], ["N", 0.0614, 0.8892, 0.9664], ["O", 0.6006, 0.5751, 0.1634], ["Al", 0.1845, 0.9599, 0.061], ["Al", 0.898, 0.3979, 0.0697], ["Al", 0.7844, 0.419, 0.7849], ["Al", 0.338, 0.5568, 0.3288], ["N", 0.5035, 0.5716, 0.7146], ["Al", 0.429, 0.8551, 0.9181], ["O", 0.6567, 0.6268, 0.9409], ["O", 0.8092, 0.164, 0.1673], ["N", 0.0459, 0.6844, 0.3083], ["O", 0.9241, 0.9032, 0.2395], ["O", 0.541, 0.2104, 0.7224], ["O", 0.6205, 0.7798, 0.697], ["Al", 0.3709, 0.3615, 0.9409], ["O", 0.7042, 0.1351, 0.9382], ["Al", 0.4806, 0.442, 0.1937], ["Al", 0.3578, 0.6021, 0.7851], ["Al", 0.6397, 0.4631, 0.9936], ["O", 0.9314, 0.7129, 0.0776], ["N", 0.6114, 0.3886, 0.5759], ["O", 0.3262, 0.5249, 0.9225], ["N", 0.0614, 0.6399, 0.8381], ["O", 0.6282, 0.8462, 0.142], ["O", 0.6381, 0.6489, 0.4857], ["Al", 0.235, 0.6199, 0.556], ["O", 0.442, 0.1913, 0.9462], ["O", 0.7785, 0.6887, 0.2871], ["N", 0.8247, 0.286, 0.6958], ["N", 0.3424, 0.9709, 0.003], ["O", 0.7127, 0.2141, 0.4431], ["O", 0.9018, 0.4707, 0.2206], ["Al", 0.0513, 0.8666, 0.338], ["O", 0.3527, 0.7591, 0.8105], ["N", 0.9233, 0.8242, 0.4663], ["N", 0.3182, 0.5058, 0.1726], ["Al", 0.0565, 0.7466, 0.7179], ["Al", 0.9158, 0.6339, 0.2181], ["O", 0.3678, 0.3505, 0.7799], ["O", 0.7611, 0.5603, 0.7013], ["Al", 0.7164, 0.0525, 0.4635], ["O", 0.3236, 0.1381, 0.2094], ["O", 0.0891, 0.6722, 0.5815], ["N", 0.6292, 0.3873, 0.8474], ["O", 0.2528, 0.5313, 0.6849], ["Ti", 0.0605, 0.9795, 0.8174], ["Al", 0.5663, 0.9494, 0.2543], ["Al", 0.7275, 0.5243, 0.5427], ["O", 0.4904, 0.4057, 0.0392], ["Al", 0.5971, 0.7079, 0.0681], ["Al", 0.6457, 0.6391, 0.7799], ["Al", 0.5219, 0.6902, 0.5904], ["Al", 0.1036, 0.2173, 0.9407], ["N", 0.5745, 0.0754, 0.1395], ["N", 0.3191, 0.0343, 0.5723], ["N", 0.4392, 0.9764, 0.7633], ["Al", 0.6027, 0.9307, 0.7442], ["Al", 0.4771, 0.0879, 0.6242], ["O", 0.4467, 0.7288, 0.0262], ["N", 0.365, 0.7491, 0.5574], ["Al", 0.1811, 0.4163, 0.1169], ["N", 0.0812, 0.3382, 0.8042], ["N", 0.1975, 0.1083, 0.8167], ["O", 0.3481, 0.3027, 0.3821], ["Ti", 0.5439, 0.3419, 0.4148], ["O", 0.6865, 0.9346, 0.3599], ["Al", 0.3291, 0.6177, 0.0478], ["Al", 0.9836, 0.6702, 0.465], ["O", 0.7308, 0.3674, 0.0798], ["O", 0.9468, 0.8669, 0.7194], ["Ti", 0.35, 0.0979, 0.4034], ["Al", 0.6432, 0.5855, 0.3277], ["O", 0.8751, 0.0503, 0.4687], ["O", 0.3189, 0.7163, 0.3064], ["Al", 0.9987, 0.1601, 0.4679], ["Al", 0.931, 0.8786, 0.083], ["Al", 0.875, 0.4149, 0.374], ["O", 0.8733, 0.4562, 0.91], ["O", 0.4866, 0.1823, 0.485], ["O", 0.1683, 0.8736, 0.7245], ["N", 0.0278, 0.0981, 0.6282], ["N", 0.149, 0.1444, 0.3873]]}, "run_times": ["r²SCAN and HSE06 on the channel's crystal in our DFT code (8 atoms): 64 s on 16 vCPUs (AMD EPYC).", "melt and quench of the insulator on the channel with PET-MAD, 10 runs (291 atoms): 600 to 1,730 s each on 16 vCPUs (AMD EPYC, Intel Xeon).", "r²SCAN relaxation of the stack in our DFT code, 10 runs (291 atoms): 300 to 833 s each on 16 vCPUs (AMD EPYC, Intel Xeon).", "melt, quench and vibrations of the glass with PET-MAD, on its energy's gradient, 6 runs (122 atoms): 3,629 to 4,636 s each on 4 vCPUs (AMD EPYC).", "r²SCAN relaxation of the glass in our DFT code, 6 runs (122 atoms): 87 to 305 s each on 16 vCPUs (AMD EPYC, Intel Xeon).", "levels of the glass in our DFT code, once with HSE06 and twice with dielectric-dependent PBE0, 6 runs (122 atoms): 196 to 370 s each on 16 vCPUs (AMD EPYC, Intel Xeon)."]}